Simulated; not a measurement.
{"material": "amorphous Ta₆₂La₃₈ oxide", "nominal_atomic_percent": {"La": 12.18, "O": 67.95, "Ta": 19.87}, "how_its_cells_were_made": "The learned potential PET-MAD-S 1.6 cooled 6 melts of about 100 atoms (starting temperature 4200 to 4500 K) at 93 to 98 K/ps, with its pressure corrected to DFT's, to 45% of their starting temperature, and then to 300 K in a few ps. VASP, in r²SCAN+rVV10 without spin, then relaxed each glass's atoms and volume at 0 K. Springs kept the hot anions from pairing. So fast a quench leaves more disorder than a real glass has, and the composition may really crystallise or unmix.", "cell": "Number 6 of 6. One cell's values scatter about the glass's.", "atoms_in_the_cell": {"La": 12, "O": 68, "Ta": 20}, "structure": {"method": "A learned potential's quench, last relaxed in r²SCAN+rVV10 by our DFT code.", "cubic_cell_side_angstrom": 11.254, "positions_angstrom": {"La": [[11.02, 3.29, 6.66], [10.86, 6.31, 1.92], [2.52, 0.57, 10.53], [2.97, 5.01, 10.76], [5.78, 2.22, 4.86], [9.75, 0.59, 9.65], [3.36, 7.62, 3.04], [2.21, 0.33, 5.32], [8.3, 7.72, 10.03], [2.92, 8.64, 7.28], [6.34, 9.59, 5.53], [11.2, 2.01, 2.15]], "O": [[3.96, 10.03, 5.89], [9.77, 2.9, 8.75], [4.45, 2.25, 7.15], [0.36, 10.36, 9.7], [0.99, 9.96, 6.7], [4.03, 0.86, 3.78], [3.37, 7.08, 0.79], [4.95, 0.5, 9.7], [2.01, 7.45, 9.67], [6.29, 0.33, 6.85], [6.3, 0.07, 3.89], [1.71, 1.76, 7.37], [6.05, 5.0, 6.69], [2.25, 3.15, 1.08], [3.19, 9.77, 9.34], [9.47, 5.16, 9.94], [5.46, 8.99, 3.08], [7.47, 4.94, 1.21], [10.52, 2.5, 4.49], [1.83, 9.24, 0.28], [8.94, 1.33, 0.63], [10.17, 8.19, 5.85], [6.43, 9.15, 9.5], [3.91, 5.8, 4.78], [6.63, 11.04, 1.3], [3.04, 9.96, 2.77], [10.83, 7.53, 8.58], [10.56, 10.4, 1.41], [1.63, 0.53, 1.44], [8.77, 6.71, 2.76], [6.52, 4.44, 4.19], [3.19, 2.7, 9.64], [4.4, 3.44, 3.11], [0.16, 2.16, 10.71], [1.81, 2.16, 3.66], [4.58, 7.23, 9.55], [7.62, 3.21, 10.39], [10.46, 0.79, 6.49], [8.24, 7.37, 7.64], [1.05, 4.12, 8.8], [9.14, 4.92, 7.2], [8.83, 10.47, 5.35], [7.97, 2.16, 5.5], [2.2, 4.11, 6.24], [5.1, 7.38, 6.78], [4.83, 4.43, 0.64], [4.21, 0.94, 1.27], [0.49, 10.82, 3.85], [4.71, 9.73, 0.37], [6.91, 7.4, 4.72], [6.91, 5.63, 9.18], [9.95, 3.83, 1.18], [0.06, 5.67, 6.01], [0.67, 5.19, 0.05], [7.35, 0.61, 9.41], [7.02, 7.76, 0.75], [9.46, 9.94, 8.14], [8.37, 10.12, 11.01], [1.41, 5.49, 3.38], [2.1, 7.48, 5.37], [6.83, 2.69, 2.15], [5.61, 6.35, 2.8], [3.87, 4.95, 8.33], [6.98, 2.92, 7.97], [10.48, 7.87, 0.02], [9.08, 0.8, 3.02], [8.18, 9.36, 2.77], [0.96, 8.17, 2.57]], "Ta": [[9.91, 6.82, 7.1], [8.18, 3.15, 0.88], [2.89, 3.12, 7.86], [6.35, 10.58, 10.59], [5.87, 4.5, 2.13], [9.27, 1.1, 4.89], [8.68, 10.76, 1.62], [1.1, 10.04, 2.27], [5.77, 5.93, 5.06], [3.59, 8.46, 10.71], [3.18, 2.21, 2.37], [5.96, 1.36, 8.27], [0.53, 8.56, 10.15], [10.33, 10.01, 6.56], [7.23, 7.68, 2.56], [11.04, 3.94, 10.2], [4.99, 10.83, 2.55], [1.8, 5.67, 5.16], [5.34, 6.1, 8.16], [8.2, 4.19, 8.73]]}}, "density": {"method": "The volume that VASP's r²SCAN+rVV10 gave after the learned potential's quench.", "known_error": "It was 4% from the measured density (root mean square) in 45 oxide glasses and dense films.", "g_per_cm3": 7.43}, "thermal_conductivity": {"method": "Calculated by the harmonic theory of Allen and Feldman, in r²SCAN+rVV10 without spin, by our plane-wave PAW DFT code. That relaxed the cell's atoms again at its volume, to 0.003 eV/Å, and found its force constants by perturbation theory, at 500 eV and Γ. They were interpolated to 4×4×4 wavevectors, with the long-ranged forces of the Born charges. A mode's diffusivity sums its couplings to the others by the heat flux, and we gave that sum's delta function a Gaussian's standard deviation of 1 meV, which is four spacings of the lower half of the modes. The modes have Bose–Einstein statistics, and the structure is frozen at every temperature. Anharmonicity, the long free paths of sound waves, any electrons' heat and a film's interfaces are left out.", "known_error": "It usually reads low, and it failed its check on films. For about 55 bulk oxide glasses at room temperature, it gave a median 0.8 of the measured value, and 0.65 to 1.1 for eight in ten. About a quarter of those were measured as diffusivities, which we multiplied by our own heat capacities. For 19 oxide and nitride films the median was 0.8 too, but that range was 0.5 to 1.6, and it predicted the changes between one laboratory's films no better than assuming none. In–Zn and In–Ga–Zn oxides read 0.45 to 0.75, and no oxide of Hf or Zr could be checked. Other temperatures are nearly unchecked, and the cold values can be much lower still, as Si₃N₄'s was at 100 K.", "cautions": ["Some of these results are doubtful; see the notes after them."], "at_300_k_w_per_m_k": 0.67, "along_x_y_and_z_at_300_k_w_per_m_k": [0.712, 0.653, 0.645], "by_temperature_w_per_m_k": {"100 K": 0.371, "150 K": 0.486, "200 K": 0.569, "250 K": 0.628, "300 K": 0.67, "400 K": 0.724, "500 K": 0.754, "600 K": 0.772}, "notes_on_the_results": {"cautions": ["In this cell, some interpolated modes away from Γ are imaginary, and are left out."]}}, "dielectric_response": {"method": "Perturbation theory in r²SCAN+rVV10 by our DFT code, on a shifted 2×2×2 mesh, with the ions' part from the harmonic modes at Γ. One soft mode can dominate that part in a cell.", "known_error": "These weren't themselves checked against measurements. In 356 oxide cells both constants were a median 2% above those of a method in VASP, whose static constant erred by about 25% against measured oxides. That one was 1.6 to 1.8 times too high for five of nine films with much La or Zr, and only 0.4 to 0.6 of the four highest measured constants, those of Nb₂O₅, SrTa₂O₆, LaLuO₃ and a bismuth borate.", "electronic_dielectric_constant": 4.21, "static_dielectric_constant": 22.1, "mean_born_charges_e": {"La": 4.36, "O": -2.43, "Ta": 5.65}}, "run_times": ["r²SCAN+rVV10 relaxation, perturbation theory with a field and Allen–Feldman sums in our DFT code (100 atoms): 670 s on 16 vCPUs (AMD EPYC)."]}